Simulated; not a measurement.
{"formula": "SnTe3O8", "space_group": "Ia-3", "property": "point defect", "of": {"defect": "Er on Te's site"}, "method": {"name": "HSE06 supercell at one k-point, with the atoms held where r²SCAN left them after a search in PBEsol, and corrected for its size, with the 4f electrons of Er held in the core, as many as Er³⁺ has", "program": "VASP 6.6.1, with our DFT code for the band gap and the permittivities, and pydefect 0.10.1 for the correction", "known_error": "This sort of defect wasn't checked systematically, but donors' levels deeper than 0.1 eV were 0.3 eV from measured ones on average, and anion vacancies' 0.5 eV; any level at which the 4f shell of Er gains or loses an electron is missing, and so is any charge that needs one; it binds localised holes less deeply than our study in r²SCAN, by up to 2 eV in the widest gaps."}, "notes": ["The remaining notes are on the crystal's structure and ground state.", "The gap in r²SCAN is typically 20 to 30% too narrow, by our tests."], "caution": "Some of these results are doubtful; see the notes after them.", "structure": {"cell": {"a": 11.256}, "sites": [["Sn", "8a", 0, 0, 0], ["Te", "24d", 0.2024, 0, 0.25], ["O", "16c", 0.1662, 0.1662, 0.1662], ["O", "48e", 0.0674, 0.1391, 0.5966]], "relaxed_in": "r²SCAN", "starting_structure": "a measured one from the Crystallography Open Database"}, "values": {"stable_charges": null, "transition_levels": null}, "ground_state": {"method": "r²SCAN", "program": "our DFT code", "energy_above_hull_meV_per_atom": 0, "magnetic_order": "none"}, "notes_on_the_results": {"notes": ["Charges from +3 to −1 were calculated, in a supercell of 48 atoms whose images lie 9.7 Å apart. There, at one mean-value k-point, away from Γ, VASP relaxed 17 defect structures with PBEsol, and then, with r²SCAN, the best at each charge that the defect held. A relaxation stops, often at its first step in the second functional, once it is predicted to gain under 4 meV more in the first or 8 meV in the second, and that gain is counted. One that runs out of steps may have up to 50 meV left. The size correction (after Kumagai and Oba) uses a static permittivity of 64.", "VASP then ran HSE06 on six of the defect's structures and on the perfect cell, with the atoms held. Those are the states that were stable in r²SCAN or might become so, and the hybrid hasn't tested any other charge. The valence-band top is the perfect cell's highest level, moved by r²SCAN's step from its k-point to the true top, and the gap of 4.7 eV is HSE06's by our DFT code. These values leave out spin–orbit coupling, which narrows the ground state's gap by 0.05 eV.", "Its levels in HSE06 aren't settled, since not every run finished soundly.", "Counting from the valence-band top, the study from r²SCAN's energies, in the same gap, has (+3/0) at 1.33 eV; (0/−1) at 1.46 eV. That study's energy at a charge of 0 isn't plain r²SCAN's, whose self-interaction tends to spread a carrier. The trapped hole's energy is taken from its orbital, as calculated in the same structure without that carrier.", "These further numbers aren't settled. HSE06 has only a state at a charge of −1, and so no level."]}, "run_times": {"this_property": ["Our DFT code, r²SCAN single point (48 atoms, 3×3×3 k-mesh): 22 s on 4 vCPUs (Intel Xeon).", "Our DFT code, HSE06 single point (48 atoms, 2×2×2 k-mesh): 2.0 min on 16 vCPUs (Intel Xeon).", "Our DFT code, r²SCAN single point with band energies (48 atoms, 3×3×3 k-mesh, bands at 4 k-points): 21 s on 16 vCPUs (AMD EPYC).", "Our DFT code, r²SCAN DFPT Γ-point phonons, permittivity and Born charges with their ground state (48 atoms, 3×3×3 k-mesh, further k-points of its own for the field's response): 3.2 min on 16 vCPUs (AMD EPYC).", "pydefect, finite-size charge corrections, 27 runs: 1 to 4 s each on 4 vCPUs (AMD EPYC), summing to 60 s.", "Its runs, timed or not, include those on the perfect crystal, and the semilocal search for the defect's structures."]}}